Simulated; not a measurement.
{"formula": "MgRh3C", "space_group": "Pm-3m", "property": "relaxed structure and formation energy", "method": {"name": "r²SCAN", "program": "dft", "known_error": "On alloys and other crystals with few anions or none in our tests, it missed measured formation enthalpies by 0.05 eV per atom and volumes by 1.5% on average. Its competing phases and elements may have used one too. Put on one zero, their energies agreed within 0.13 meV per atom in nine of ten, but about one magnetic run in fifty ended in another state."}, "notes": ["A learned potential took the relaxation's first steps, and DFT finished it. No distortion of lower symmetry was looked for, except any that an order of spins or orbitals brings, so the crystal may be unstable against one.", "The hull is built from a list of measured and predicted phases of these elements, in the same method. Most of those were relaxed by a learned potential and then loosely by DFT, which in a few left the potential's cell as it was.", "In our tests the cohesive energies of 22 transition metals missed by 0.4 eV per atom on average, and a compound carries its elements' errors in proportion.", "The states at the Fermi level are averaged over about 0.1 eV.", "The formation energy is relative to hcp Mg, fcc Rh and graphite.", "Our list of phases has no other structure of this formula, so none was compared.", "This is the lowest state found from seven collinear starts."], "structure": {"cell": {"a": 4.035}, "sites": [["Mg", "1a", 0, 0, 0], ["Rh", "3c", 0, 0.5, 0.5], ["C", "1b", 0.5, 0.5, 0.5]], "relaxed_in": "r²SCAN", "before_relaxation": {"source": "a calculated one, made by putting other elements into a structure from the Materials Project or the Crystallography Open Database and relaxing it with the learned potential PET-OMat", "space_group": "Pm-3m", "cell": {"a": 4.058}, "sites": [["Mg", "1a", 0, 0, 0], ["Rh", "3c", 0, 0.5, 0.5], ["C", "1b", 0.5, 0.5, 0.5]]}}, "values": {"formation_energy_eV_per_atom": -0.267, "energy_above_hull_meV_per_atom": 0, "cohesive_energy_eV_per_atom": 5.4, "band_gap_eV": 0.0, "states_at_fermi_level_per_eV_per_atom": 0.69, "unenhanced_sommerfeld_coefficient_mJ_per_K2_per_mol_of_atoms": 1.64, "density_g_per_cm3": 8.72, "volume_Å3_per_atom": 13.14, "magnetic_order": "none", "dimensions_of_bonding": 3, "is_polar": false, "nearest_neighbours_Å": {"Rh–C": 2.02, "Mg–Rh": 2.85}, "neighbours": {"Mg": "12 Rh at 2.85 Å [cuboctahedron]", "Rh": "2 C at 2.02 Å (180° apart), 4 Mg at 2.85 Å and 8 Rh at 2.85 Å", "C": "6 Rh at 2.02 Å [CRh₆ octahedron]"}, "lowest_mixture_of_other_formulas": [{"formula": "Mg2Rh6C", "space_group": "Fm-3m", "share_of_atoms": 0.9, "formation_energy_eV_per_atom": -0.288, "structure_is_from": "Alexandria"}, {"formula": "C", "share_of_atoms": 0.1}], "energy_above_that_mixture_meV_per_atom": -7}, "notes_on_the_results": {"notes": ["The relaxed crystal is itself among the listed phases, one built by analogy with a form of MgCo₃C."]}, "run_times": {"relaxation_and_ground_state": ["The learned potential PET-MAD, first guess at the structure, which DFT may not use (5 atoms): 12 s on 4 vCPUs (Intel Xeon).", "r²SCAN single point, 15 runs: from 5 s (5 atoms, 500 k-points, light settings) to 21 s (10 atoms, 216 k-points, spin-polarised, light settings) on 4 vCPUs (AMD EPYC), summing to 2.4 min.", "r²SCAN relaxation (5 atoms, 9×9×9 k-mesh, 5 steps): 8 s on 4 vCPUs (AMD EPYC).", "r²SCAN single point with band energies (5 atoms, 686 k-points, bands at 140 k-points): 9 s on 4 vCPUs (AMD EPYC).", "Together these used 12 vCPU-minutes."]}}